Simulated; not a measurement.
{"formula": "Ni5Se8", "space_group": "F-43m", "property": "electric field gradients and quadrupole couplings", "method": {"name": "r²SCAN", "program": "our DFT code", "known_error": "In our tests on 74 crystals, 83 quadrupole couplings of various elements lay typically 10% from the measured ones, and within 25% four times in five, though small ones can be far off."}, "notes": ["The gradients are for atoms at rest. Vzz is the tensor's principal value of largest size. A coupling is the size of eQVzz/h, for the isotope's tabulated quadrupole moment Q (Stone, IAEA, INDC(NDS)-0833, 2021). A site's number counts its element's sites in the structure's order."], "caution": "Some of these results are doubtful; see the notes after them.", "values": {"sites": {"Ni1": {"Vzz_1e21_V_per_m2": 0.0}, "Ni2": {"Vzz_1e21_V_per_m2": -2.03, "asymmetry": 0.0, "Vzz_axis": "along ⟨111⟩", "isotope": "61Ni", "quadrupole_coupling_size_MHz": 7.97, "highest_NQR_line_MHz": 3.98}, "Se1": {"Vzz_1e21_V_per_m2": -1.3, "asymmetry": 0.0}, "Se2": {"Vzz_1e21_V_per_m2": null}}}, "structure": {"cell": {"a": 9.891}, "sites": [["Ni", "4a", 0, 0, 0], ["Ni", "16e", 0.3778, 0.3778, 0.3778], ["Se", "16e", 0.1339, 0.1339, 0.1339], ["Se", "16e", 0.6164, 0.6164, 0.6164]], "relaxed_in": "r²SCAN", "starting_structure": "a calculated one from the Alexandria database"}, "ground_state": {"method": "r²SCAN", "program": "our DFT code", "energy_above_hull_meV_per_atom": 13, "magnetic_order": "none"}, "notes_on_the_results": {"notes": ["In 10²¹ V/m², Vzz comes out as +0.55 (asymmetry 0.00) at Se2. That isn't given as a value, since it changes much with the k-points.", "By Löwdin's projections, Ni2's d orbitals hold 8.68 electrons, and dxy + dx²−y² − (dxz + dyz)/2 − dz² is −0.03, with z along the axis of Vzz. These counts move charge from anions to cations, so they compare only between sites with like neighbours, and to about 0.03 electron. A positive imbalance makes Vzz more positive, but uneven p orbitals, which aren't counted, often outweigh it.", "The gradient at Ni2 is less sure than the known error says. In our repeats of gradients over 0.3 × 10²¹ V/m² that passed our other checks, our DFT code's and VASP's sizes differed by over a quarter at 17 of 48 sites of Ni and 12 of 44 of Ir, against 4% of all others.", "At Se1, a coarser mesh of k-points may change the gradient by up to a quarter, or by 0.04 × 10²¹ V/m² where it is small."]}, "run_times": {"this_property": ["Our DFT code, r²SCAN single point with electric field gradients, 2 runs (13 atoms): 24 s (7×7×7 k-mesh) and 36 s (9×9×9 k-mesh) on 4 vCPUs (AMD EPYC).", "Our DFT code, r²SCAN single point (13 atoms, 7×7×7 k-mesh): 33 s on 4 vCPUs (AMD EPYC).", "Together these used 6.2 vCPU-minutes."]}}